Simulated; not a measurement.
{"formula": "Fe4RhAl5", "space_group": "Pmmm", "property": "relaxed structure and formation energy", "method": {"name": "r²SCAN", "program": "dft", "known_error": "On magnetic metals in our tests, it missed measured formation enthalpies by 0.08 eV per atom and volumes by 2% on average. Its competing phases and elements may have used one too. Put on one zero, their energies agreed within 0.13 meV per atom in nine of ten, but about one magnetic run in fifty ended in another state."}, "notes": ["A learned potential took the relaxation's first steps, and DFT finished it. No distortion of lower symmetry was looked for, except any that an order of spins or orbitals brings, so the crystal may be unstable against one.", "The hull is built from a list of measured and predicted phases of these elements, in the same method. Most of those were relaxed by a learned potential and then loosely by DFT, which in a few left the potential's cell as it was.", "In our tests the cohesive energies of 22 transition metals missed by 0.4 eV per atom on average, and a compound carries its elements' errors in proportion.", "The states at the Fermi level are averaged over about 0.1 eV.", "A label such as Fe1 counts that element's sites, in the structure's order.", "The formation energy is relative to ferromagnetic bcc Fe, fcc Rh and fcc Al.", "r²SCAN puts the magnetic metals Cr, Fe and Co too low in energy beside many of their compounds, so one that has been made can seem unstable, most of all where that element is among its competing phases. In our tests, the formation energies of CoSb, Co₂P, Zr₂Co, HfCo₂, FeGe, FeSi and Cr₃Si lay about 0.1 to 0.2 eV per atom above measured ones, but those of Pt's alloys with Cr or Fe (CrPt₃, FePt, FePt₃ and Fe₃Pt) lay about as far below.", "r²SCAN can give a metal moments that are too large, or that the real one lacks, and can choose the wrong order."], "values": {"formation_energy_eV_per_atom": -0.384, "energy_above_hull_meV_per_atom": 46, "cohesive_energy_eV_per_atom": 4.59, "band_gap_eV": 0.0, "states_at_fermi_level_per_eV_per_atom": 0.3, "unenhanced_sommerfeld_coefficient_mJ_per_K2_per_mol_of_atoms": 0.7, "density_g_per_cm3": 6.06, "volume_Å3_per_atom": 12.64, "magnetic_order": "antiferromagnetic", "kind_of_order_is_decided_in_this_method": true, "net_moment_μB_per_formula_unit": 0.0, "dimensions_of_bonding": 3, "is_polar": false, "nearest_neighbours_Å": {"Fe–Al": 2.48, "Rh–Al": 2.59}, "neighbours": {"Fe1": "8 Al (4 at 2.48 and 4 at 2.60 Å), 3 Fe (1 at 2.51 and 2 at 2.93 Å) and 1 Rh at 2.90 Å", "Fe2": "8 Al (4 at 2.50 and 4 at 2.58 Å) and 4 Fe (1 at 2.51, 1 at 2.86 and 2 at 2.93 Å)", "Rh": "8 Al at 2.59 Å, 2 Fe at 2.90 Å and 2 Rh at 2.93 Å", "Al1": "8 Fe at 2.58 Å and 4 Al (2 at 2.70 and 2 at 2.93 Å)", "Al2": "4 Rh at 2.59 Å, 4 Fe at 2.60 Å and 4 Al (1 at 2.69, 1 at 2.89 and 2 at 2.93 Å)", "Al3": "8 Fe (4 at 2.48 and 4 at 2.50 Å) and 4 Al (1 at 2.69, 1 at 2.70 and 2 at 2.93 Å)"}, "lowest_mixture_of_other_formulas": [{"formula": "Fe2Al", "space_group": "P-3m1", "share_of_atoms": 0.51, "formation_energy_eV_per_atom": -0.227, "structure_is_from": "Alexandria"}, {"formula": "Rh2Al5", "space_group": "P6_3/mmc", "share_of_atoms": 0.35, "formation_energy_eV_per_atom": -0.797, "structure_is_from": "the Materials Project"}, {"formula": "Fe3Al4", "space_group": "C2/m", "share_of_atoms": 0.14, "formation_energy_eV_per_atom": -0.251, "structure_is_by_analogy": true}], "energy_above_that_mixture_meV_per_atom": 46}, "structure": {"cell": {"a": 2.932, "b": 3.152, "c": 13.673}, "sites": [["Fe", "2q", 0, 0, 0.212], ["Fe", "2q", 0, 0, 0.3956], ["Rh", "1a", 0, 0, 0], ["Al", "1h", 0.5, 0.5, 0.5], ["Al", "2t", 0.5, 0.5, 0.1056], ["Al", "2t", 0.5, 0.5, 0.3022]], "relaxed_in": "r²SCAN", "before_relaxation": {"source": "a calculated one from the Alexandria database", "space_group": "P4/mmm", "cell": {"a": 2.906, "c": 14.431}, "sites": [["Fe", "2g", 0, 0, 0.2064], ["Fe", "2g", 0, 0, 0.4015], ["Rh", "1a", 0, 0, 0], ["Al", "1d", 0.5, 0.5, 0.5], ["Al", "2h", 0.5, 0.5, 0.1089], ["Al", "2h", 0.5, 0.5, 0.3029]]}}, "notes_on_the_results": {"notes": ["The crystal's relaxation began in space group P4/mmm with 10 atoms in the primitive cell, and didn't keep that symmetry.", "Another structure of this formula, one from Alexandria in space group P4/mmm, lies 6 meV per atom above the crystal.", "It has no gap, as the valence and conduction bands overlap, by at least 0.40 eV."]}, "run_times": {"relaxation_and_ground_state": ["The learned potential PET-OMat, first guess at the structure, which DFT may not use (10 atoms): 7 s on 4 vCPUs (AMD EPYC).", "r²SCAN single point, 21 runs (10 atoms): from 7 s (507 k-points, light settings) to 45 s (507 k-points, spin-polarised, light settings) on 4 vCPUs (AMD EPYC), summing to 5.2 min.", "r²SCAN single point, 27 runs (spin-polarised): from 9 s (10 atoms, 768 k-points) to 25 s (20 atoms, 392 k-points) on 16 vCPUs (AMD EPYC), summing to 6.6 min.", "r²SCAN relaxation, 15 runs (spin-polarised): from 7 s (10 atoms, 288 k-points, 2 steps) to 60 s (20 atoms, 160 k-points, 11 steps) on 16 vCPUs (AMD EPYC), summing to 5.3 min.", "r²SCAN single point, 6 runs (20 atoms, spin-polarised, light settings): from 11 s to 89 s (both of those: 196 k-points) on 16 vCPUs (AMD EPYC), summing to 5.1 min.", "r²SCAN relaxation, with its SCF unconverged (20 atoms, 160 k-points, spin-polarised, 4 steps): 6.7 min on 16 vCPUs (AMD EPYC).", "r²SCAN relaxation (20 atoms, 160 k-points, spin-polarised, 7 steps): 17 min on 16 vCPUs (AMD EPYC).", "r²SCAN single point with band energies, 3 runs (20 atoms, 392 k-points, spin-polarised): from 23 s (bands at 10 k-points) to 46 s (bands at 38 k-points) on 16 vCPUs (AMD EPYC), summing to 1.9 min.", "Together these used 12 vCPU-hours."]}}